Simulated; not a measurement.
{"formula": "Cu2PuO6", "space_group": "P-1", "property": "magnetic ordering temperature, exchange couplings and magnons", "method": {"name": "r²SCAN+U+rVV10 (U = 3 eV on Cu) fit to collinear orders' energies, with a classical Monte Carlo", "program": "The DFT code and UppASD 6.0.2", "known_error": "Our tests had too few crystals with such spins to give its error."}, "notes": ["These values belong to the calculated collinear order, which may well not be the real one, and another order would have others.", "The couplings are from the energies of collinear orders, with the relaxed crystal held. 27 runs were made, in cells of up to 36 atoms. The k-meshes have 48 to 96 points.", "The Curie–Weiss temperature is much rougher than an ordering temperature, and can have the wrong sign where couplings compete.", "With a U the couplings and magnons may still be too strong. Classical spins order too low, which can hide that in the temperature.", "An element's sites are numbered as they come in the structure.", "The remaining notes are on the crystal's structure and ground state.", "A partly filled 5f shell has several states in r²SCAN, and a calculation can end in one that is up to 0.1 eV per atom above the lowest, with another gap and another ranking of the magnetic orders.", "r²SCAN puts the filled 5f levels of plutonium too high and the empty ones too low, so the real gap may be much wider than r²SCAN's, as it was by 1.5 to 2 eV in our tests of three dioxides.", "r²SCAN+U+rVV10 can choose the wrong magnetic order, or give one to a crystal that really has none."], "caution": "Some of these results are doubtful; see the notes after them.", "structure": {"cell": {"a": 3.615, "b": 7.409, "c": 8.721, "alpha": 68.42, "beta": 78.84, "gamma": 78.39}, "sites": [["Cu", "2i", 0.0909, 0.0117, 0.2899], ["Cu", "2i", 0.4376, 0.2356, 0.4207], ["Pu", "2i", 0.177, 0.3451, 0.8133], ["O", "2i", 0.0336, 0.7982, 0.611], ["O", "2i", 0.1022, 0.2823, 0.0312], ["O", "2i", 0.2205, 0.8439, 0.1673], ["O", "2i", 0.2394, 0.4097, 0.5968], ["O", "2i", 0.4317, 0.4749, 0.2174], ["O", "2i", 0.4156, 1.0357, 0.655]], "relaxed_in": "r²SCAN+U+rVV10 (U = 3 eV on Cu)", "starting_structure": "a calculated one from the Alexandria database"}, "values": {"neel_temperature_K": null}, "ground_state": {"method": "r²SCAN+U+rVV10", "program": "dft", "energy_above_hull_meV_per_atom": 170, "magnetic_order": "antiferromagnetic"}, "notes_on_the_results": {"notes": ["Because of the f moments of Pu, none of the figures below is given as a value.", "They are fitted to E = −Σ J e·e over pairs of unit vectors, so a positive J favours parallel spins. There are 16 couplings, out to 5.3 Å, which take in those of longer bonds. Of the couplings, 7 are too small to tell from none, and taken as none. The fit has no separate term for 2 bonds within that reach, the shortest at 4.85 Å, so their couplings are either missing or taken in by others. The fit misses the energies by 0.42 meV per spin, where those energies span 42 meV per spin. So large a misfit could hide weak couplings that matter, so the results are rough. The spins are Cu2 0.5 and Pu 1.0 μB, by the orders' net moments. Spin–orbit coupling is left out, and the functional describes the f moments of Pu badly, so what follows may be far from the truth.", "The chief couplings in meV, each with the first atom's number of such neighbours and how their spins lie: Cu2–Cu2 −12.0 (1 at 3.22 Å, opposed), −26.1 (2 at 3.62 Å, opposed), +13.4 (1 at 4.83 Å, parallel); Cu2–Pu +4.7 (1 at 3.43 Å, parallel), +2.6 (1 at 3.61 Å, opposed), −1.8 (1 at 3.71 Å, opposed), −1.2 (1 at 5.10 Å, parallel), +1.9 (1 at 5.25 Å, parallel), −0.47 (1 at 5.30 Å, parallel).", "All of one atom's couplings add up to: Cu2 +81.8, Pu +4.16 meV. In such a sum each counts as positive where it favours this order. In the model, parallel spins lie 31 meV per spin above this order, with the structure held.", "Cooled in UppASD, the model ends in another collinear order, 0.47 meV per spin below this order. That gain is 2.1% of the cooled state's energy. In that state the Cu2–Pu pairs at 5.30 Å that are parallel in this order have a mean cosine of −1.00. The gain is under twice what the fit misses its own energies by, so it doesn't show which state is really lower.", "In a classical Monte Carlo (UppASD) the cooled state orders at 62 K, against 301 K in mean field. That state isn't the collinear order that was calculated. Many other orders have almost the same energy, and the order in which the simulated sample began may only be frozen in, so the Monte Carlo's figure is an upper bound. The Curie–Weiss temperature is −22 K for these classical spins.", "With the same couplings, quantum spins that all had one S would have mean-field and Curie–Weiss temperatures (S + 1)/S times as large as these classical ones. But the model's moments differ in size, and if the real spins do too, no such factor holds.", "The remaining notes are on the crystal's structure and ground state.", "The crystal's relaxation moved far from the starting structure.", "The crystal's strongest bonds, judged by their lengths, formed layers before its relaxation, and now form a three-dimensional network.", "The ground state's moments on plutonium are the spins alone, without the orbital moments that spin–orbit coupling brings. The real moments on plutonium, and their order, may be quite different, or they may vanish.", "The ground state's band edges weren't searched for again with spin–orbit coupling, so its gap with that may be too wide."]}, "run_times": {"this_property": ["r²SCAN+U+rVV10 single point, 27 runs (spin-polarised): from 26 s (18 atoms, 96 k-points) to 4.1 min (36 atoms, 48 k-points) on 16 vCPUs, summing to 45 min.", "UppASD, classical Heisenberg Monte Carlo temperature scan with the model's ground state (8 spins and 32 couplings per cell, supercells of some thousands of spins): 27 s on 16 vCPUs (Intel Xeon).", "Together these used 12 vCPU-hours."]}}